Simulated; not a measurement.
{"material": "A free film of monoclinic (P2₁/c) ZrO2 with (110) faces, 8 layers of cations thick, at its crystal's own lattice, with 1 × (O replaced by 2 F) on each face of the cell", "series": ["A free film of monoclinic (P2₁/c) ZrO2 with (110) faces, 8 layers of cations thick, at its crystal's own lattice, with both faces ended alike. What changes is the ending.", "A free film of a compound in the phase monoclinic (P2₁/c) with (110) faces, 8 layers of cations thick, at its crystal's own lattice, with 1 × (O replaced by 2 F) on each face of the cell. What changes is the compound.", "A free film of ZrO2 with faces that come from the fluorite cube's {110}, 8 layers of cations thick, at its crystal's own lattice, with 1 × (O replaced by 2 F) on each face of the cell. What changes is the phase and its face.", "A free film of monoclinic (P2₁/c) ZrO2 with (110) faces, 8 layers of cations thick, at its crystal's own lattice, with n × (O replaced by 2 F) on each face of the cell. What changes is the number n."], "method": "Plane-wave PAW DFT in VASP 6.6.1, with static nuclei and a 600 eV cutoff, on a neutral periodic film of Zr16O30F4 with 14 Å of vacuum and a dipole correction. It was cut from the crystal's r²SCAN+rVV10 structure (indexed on a cell of 5.130, 5.234 and 5.291 Å at 90.0°, 99.1° and 90.0°), with a face of 5.291 × 7.328 Å at 96.4°. Energies are on a 2×1 k-mesh that is shifted off Γ. Levels are on a 2×2 one with Γ, which can miss a band's edge, and so are HSE06's energies, as differences from r²SCAN+rVV10's. One-shot HSE06 is HSE06's energy and levels on r²SCAN+rVV10's orbitals, without self-consistency. There is no vibrational energy, substrate or electrode. The learned potential PET-MAD, with an electrostatic term of ours, relaxed 429 arrangements of a face on 1 cut of the crystal, with the inside held, and then 32 whole films. With its steps, r²SCAN+rVV10 relaxed 1 structure. No larger cell was searched, and no other phase unless the film fell into it. Every atom was free, with no symmetry. The other functionals' values are single points on that structure and on its crystal's. By our own marks, a film keeps its phase if at most a twentieth of its middle layers' bonds break, as few are new, and as vectors they lie within 0.42 Å of the crystal's on average. A bond that moves by over 1.2 Å counts as broken.", "known_errors": ["We have no measured energy for this sort of ending.", "The crystals' ionisation energies in HSE06, one-shot or self-consistent, against 9 from photoemission on oxides and GaN: 7% off on average (our mark is 10%), and 3 are too large in size; the changes between them are 71% off (mark 50%), and 24 of 27 go the right way. This missed our marks.", "A search with twice the effort, from another seed, found a lower form, by over 0.02 J/m², in 3 of 34 films with an ending or moved ions that keep their phase. The largest gain was 0.09 J/m², or 8% of their mean surface energy.", "The records give the forms so found, but a film with no such start may have missed as much.", "In PBEsol, Quantum ESPRESSO's energies for each area differ from VASP's by 1.1% on average, in 82 of our bare films.", "On average over the 319 of our bare ZrO2 films that had both, one-shot HSE06 differs from self-consistent HSE06 by 0.2% in the energy for each area, +0.05 eV (+0.6%) in the ionisation energy and +0.12 eV (+2.4%) in the gap."], "thickness_at_the_crystal's_density_nm": 1.46, "r²SCAN+rVV10_phase": "Of the 78 bonds that its middle has as cut, it has broken 0, and it has made 0 new. As vectors they lie 0.06 Å from the crystal's. The coordination there is 6.7. So it keeps its phase.", "energies": {"about": "The film's energy over that of its crystal and the gases, for the area of its two faces, so it's their mean. The cell takes up 4 HF and gives off 2 H2O, as free molecules at 0 K.", "surface_energy_J_per_m2": {"r²SCAN+rVV10": 0.531, "r²SCAN": 0.327, "PBEsol": 0.313, "LDA": 0.431, "one-shot HSE06": 0.259, "spread_as_percent_of_the_main_value": 51}, "the_compound's_usual_phase": "monoclinic (P2₁/c)", "the_film's_energy_over_that_phase's_crystal_and_the_gases_meV_per_cation": {"r²SCAN+rVV10": 159.6, "r²SCAN": 98.3, "PBEsol": 94.1, "LDA": 129.5, "one-shot HSE06": 77.9}, "coverage": "2.59 × (O replaced by 2 F) per nm²", "energy_of_the_change_from_the_bare_film_eV": {"for": "each (O replaced by 2 F)", "r²SCAN+rVV10": -2.84, "r²SCAN": -2.802, "PBEsol": -2.549, "LDA": -2.724, "one-shot HSE06": -2.679, "methods_agree_on_the_sign": "yes"}}, "r²SCAN+rVV10_stress": {"about": "The film's stress beyond its crystal's, as the mean of its two faces. It's positive where a face would shrink, and x is along the cell's first axis.", "surface_stress_N_per_m": {"xx": -0.83, "yy": 0.83, "xy": 0.32}}, "levels_eV": {"the_top's_vacuum_over_the_bottom's": {"r²SCAN+rVV10": 0.0, "r²SCAN": 0.0, "PBEsol": 0.0, "LDA": 0.0}, "about_the_edges": "Against the vacuum beside each face. The film's own edges are its last filled and first empty levels, wherever in the film they lie. The crystal's edges are those of the bulk, placed by the mean potential at the middle layers' cations, so they leave out surface states and confinement.", "the_film's_own_edges": {"r²SCAN+rVV10": {"top": {"ionisation_energy": 8.28, "electron_affinity": 4.03}, "bottom": {"ionisation_energy": 8.28, "electron_affinity": 4.03}, "gap": 4.25}, "one-shot HSE06": {"top": {"ionisation_energy": 9.04, "electron_affinity": 3.58}, "bottom": {"ionisation_energy": 9.04, "electron_affinity": 3.59}, "gap": 5.45}}, "the_crystal's_edges": {"r²SCAN+rVV10": {"top": {"ionisation_energy": 8.32, "electron_affinity": 4.17}, "bottom": {"ionisation_energy": 8.32, "electron_affinity": 4.17}, "gap": 4.15}, "one-shot HSE06": {"top": {"ionisation_energy": 9.05, "electron_affinity": 3.74}, "bottom": {"ionisation_energy": 9.05, "electron_affinity": 3.74}, "gap": 5.31}}, "change_in_the_crystal's_ionisation_energy_from_the_bare_film_as_the_faces'_mean": {"r²SCAN+rVV10": 2.24, "one-shot HSE06": 2.24, "methods_agree_on_the_sign": "yes"}}, "r²SCAN+rVV10_structure": {"about": "Coordinations are Hoppe's effective ones, with their weighted bond lengths. An anion's charge is Bader's, with its hydrogens'. A face's anions are those down to 1.2 Å under its outer layer of cations.", "space_group_within_0.05_A": "P-1", "its_cut_leaves_two_like_faces": true, "the_crystal": {"coordination": 6.7, "bond_A": 2.143, "bader_charge_e": 2.67, "anions": ["4 O on 3 cations at 2.10 Å, -1.31 e", "4 O on 4 cations at 2.21 Å, -1.36 e"]}, "layers_of_cations_from_the_top": {"coordination": [5.8, 6.7, 6.7, 6.7, 6.7, 6.7, 6.8, 5.8], "bond_A": [2.085, 2.142, 2.136, 2.143, 2.143, 2.136, 2.143, 2.085], "bader_charge_e": [2.67, 2.68, 2.67, 2.67, 2.67, 2.67, 2.68, 2.67]}, "spacings_between_them_A": [1.419, 2.182, 1.494, 2.146, 1.495, 2.181, 1.42], "their_changes_from_the_crystal's_percent": [-6.6, 2.9, -1.7, 1.2, -1.6, 2.9, -6.6], "each_face's_anions_and_any_foreign_ones_inside": {"top": ["1 F on 1 cation at 1.92 Å, -0.70 e", "1 F on 2 cations at 2.16 Å, -0.78 e", "4 O on 3 cations at 2.10 Å, -1.30 e"], "bottom": ["1 F on 1 cation at 1.92 Å, -0.70 e", "1 F on 2 cations at 2.16 Å, -0.78 e", "4 O on 3 cations at 2.10 Å, -1.30 e"]}, "cell_A": [[5.291, 0.0, 0.0], [-0.814, 7.283, 0.0], [0.0, 0.0, 30.4]], "fractional_positions": {"F": "0.1343 0.2284 0.7691; 0.5174 0.9138 0.7119; 0.5276 0.8894 0.2882; 0.9159 0.5746 0.2309", "O": "0.3724 0.5265 0.7131; 0.8949 0.5352 0.7120; 0.0365 0.0013 0.6953; 0.7418 0.2409 0.6717; 0.2659 0.3199 0.6482; 0.9025 0.7292 0.6430; 0.4047 0.7414 0.6422; 0.4795 0.0359 0.5967; 0.9763 0.0442 0.5962; 0.6204 0.4355 0.5926; 0.1359 0.5267 0.5710; 0.8294 0.7632 0.5488; 0.3429 0.8550 0.5276; 0.9867 0.2437 0.5251; 0.4882 0.2522 0.5227; 0.5569 0.5510 0.4774; 0.0585 0.5596 0.4750; 0.7024 0.9482 0.4725; 0.2158 0.0400 0.4514; 0.9093 0.2764 0.4292; 0.4248 0.3676 0.4075; 0.0690 0.7589 0.4039; 0.5658 0.7674 0.4035; 0.6404 0.0618 0.3580; 0.1426 0.0738 0.3571; 0.7793 0.4832 0.3520; 0.3034 0.5622 0.3285; 0.0086 0.8017 0.3049; 0.1506 0.2677 0.2882; 0.6732 0.2769 0.2870", "Zr": "0.0836 0.2971 0.7091; 0.1647 0.7464 0.6968; 0.6149 0.4952 0.6613; 0.7173 0.9757 0.6513; 0.1729 0.8005 0.5868; 0.2620 0.2753 0.5823; 0.7075 0.0165 0.5382; 0.7899 0.4877 0.5325; 0.2551 0.3156 0.4676; 0.3379 0.7868 0.4620; 0.7832 0.5279 0.4179; 0.8724 0.0026 0.4134; 0.3277 0.8274 0.3488; 0.4305 0.3078 0.3389; 0.8804 0.0567 0.3033; 0.9622 0.5061 0.2910"}}, "run_times": ["a crystal's r²SCAN+rVV10 relaxation in VASP, with steps from PET-MAD (12 atoms): 274 s on 16 vCPUs (AMD EPYC).", "a search of the faces with the learned potential PET-MAD, 5 runs (48 to 50 atoms): 93 to 147 s each on 16 vCPUs (AMD EPYC, Intel Xeon).", "a film's r²SCAN+rVV10 relaxation in VASP, with steps from PET-MAD, 2 runs (48 to 50 atoms): 414 to 593 s each on 16 vCPUs (AMD EPYC, Intel Xeon).", "relaxations with the learned potential PET-MAD, 2 runs (48 to 50 atoms): 30 to 44 s each on 8 vCPUs (AMD EPYC).", "a film's single points in VASP, in r²SCAN+rVV10, r²SCAN, PBEsol and the LDA, with Bader's charges by critic2, 2 runs (48 to 50 atoms): 806 to 1,426 s each on 16 vCPUs (AMD EPYC).", "a film's one-shot HSE06 single point in VASP, after one in r²SCAN+rVV10, 2 runs (48 to 50 atoms): 578 to 858 s each on 16 vCPUs (AMD EPYC, Intel Xeon).", "a crystal's single points in VASP, in r²SCAN+rVV10, r²SCAN, PBEsol and the LDA, with Bader's charges by critic2 (12 atoms): 163 s on 8 vCPUs (Intel Xeon).", "a crystal's one-shot HSE06 single point in VASP, after one in r²SCAN+rVV10, 2 runs (12 atoms): 160 to 197 s each on 8 vCPUs (AMD EPYC, Intel Xeon).", "a crystal's single points in VASP, in r²SCAN+rVV10, r²SCAN, PBEsol and the LDA, with Bader's charges by critic2 (12 atoms): 179 s on 16 vCPUs (AMD EPYC).", "a film's HSE06 single point in VASP, after one in r²SCAN+rVV10 (48 atoms): 4,874 s on 32 vCPUs (AMD EPYC).", "a crystal's HSE06 single point in VASP, after one in r²SCAN+rVV10 (12 atoms): 1,028 s on 32 vCPUs (AMD EPYC).", "a molecule's r²SCAN+rVV10 relaxation in VASP, and its single points in the other functionals, 2 runs (2 to 3 atoms): 457 to 496 s each on 16 vCPUs (AMD EPYC)."]}